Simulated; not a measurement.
{"material": "amorphous Si₉₃Al₇ oxynitride with 35% N", "nominal_atomic_percent": {"Al": 2.62, "N": 21.9, "O": 40.68, "Si": 34.8}, "how_its_cells_were_made": "The learned potential PET-MAD-S 1.6 cooled 6 melts of about 102 atoms (starting temperature 3600 to 4500 K) at 78 to 99 K/ps, with its pressure corrected to DFT's, to 45% of their starting temperature, and then to 300 K in a few ps. VASP, in r²SCAN+rVV10 without spin, then relaxed each glass's atoms and volume at 0 K. Springs kept the hot anions from pairing. So fast a quench leaves more disorder than a real glass has, and the composition may really crystallise or unmix.", "cell": "Number 3 of 6. One cell's values scatter about the glass's.", "atoms_in_the_cell": {"Al": 3, "N": 23, "O": 42, "Si": 36}, "structure": {"method": "A learned potential's quench, last relaxed in r²SCAN+rVV10 by our DFT code.", "cubic_cell_side_angstrom": 10.925, "positions_angstrom": {"Al": [[0.69, 8.2, 5.23], [4.65, 7.84, 9.33], [3.81, 2.87, 2.68]], "N": [[6.97, 10.3, 9.36], [10.25, 6.2, 10.34], [9.66, 4.87, 5.78], [7.22, 5.8, 3.91], [4.19, 9.48, 10.1], [3.04, 5.16, 6.52], [8.81, 4.35, 1.1], [4.81, 2.76, 7.06], [7.63, 6.86, 1.35], [9.89, 10.63, 10.92], [10.6, 4.13, 8.34], [9.74, 7.84, 5.63], [7.68, 5.84, 9.6], [10.91, 10.2, 2.66], [1.61, 10.36, 9.36], [9.83, 6.21, 3.26], [5.7, 4.74, 5.45], [7.74, 8.39, 3.86], [1.26, 7.89, 3.41], [8.62, 8.5, 9.22], [1.09, 5.24, 4.26], [9.54, 10.88, 8.45], [0.63, 1.67, 9.25]], "O": [[2.09, 3.05, 2.71], [5.39, 7.72, 2.57], [3.41, 1.66, 9.49], [1.59, 6.01, 8.71], [9.03, 2.36, 9.43], [7.52, 3.23, 3.43], [5.03, 4.05, 2.99], [0.38, 1.6, 1.49], [3.53, 7.45, 8.13], [5.36, 9.95, 3.94], [7.24, 1.39, 7.66], [5.36, 0.72, 0.14], [1.87, 8.99, 0.92], [4.36, 1.26, 2.91], [0.17, 3.75, 10.85], [1.44, 7.29, 6.46], [9.59, 2.2, 6.81], [7.28, 3.89, 7.72], [9.27, 10.5, 4.86], [6.07, 7.95, 8.29], [6.12, 4.69, 0.49], [10.33, 3.46, 3.23], [0.82, 9.92, 5.29], [9.83, 6.52, 7.98], [5.27, 7.11, 10.83], [8.95, 1.35, 2.11], [0.43, 1.38, 4.18], [2.77, 10.1, 3.23], [5.59, 7.6, 5.23], [0.73, 5.64, 1.55], [6.44, 9.32, 0.82], [3.12, 3.06, 5.1], [6.99, 2.38, 1.04], [5.28, 5.36, 7.97], [5.88, 2.82, 9.57], [0.87, 3.41, 6.07], [2.81, 0.37, 0.68], [2.41, 1.34, 7.19], [7.56, 6.32, 6.76], [4.26, 2.82, 0.76], [7.64, 9.29, 6.61], [3.94, 0.55, 5.35]], "Si": [[7.23, 9.01, 8.18], [8.83, 1.44, 8.04], [0.0, 0.1, 9.53], [8.6, 9.07, 5.26], [4.6, 4.47, 6.71], [8.24, 6.86, 3.03], [10.36, 3.61, 6.75], [2.64, 9.89, 10.7], [10.56, 2.96, 9.56], [10.19, 0.4, 1.56], [0.08, 5.64, 8.9], [2.12, 1.04, 8.74], [0.66, 2.37, 2.9], [9.29, 6.43, 6.38], [6.11, 7.74, 1.1], [5.99, 8.49, 3.87], [8.67, 10.12, 9.77], [6.89, 5.39, 8.17], [8.98, 6.93, 9.49], [4.06, 10.91, 3.82], [10.8, 10.77, 4.32], [8.23, 2.83, 1.99], [1.51, 9.32, 2.51], [6.34, 4.3, 3.86], [0.68, 6.4, 3.0], [5.86, 3.13, 0.22], [3.58, 1.87, 6.19], [10.31, 4.82, 4.17], [3.89, 1.36, 0.07], [10.4, 5.01, 0.7], [7.56, 5.4, 0.42], [6.45, 6.25, 5.35], [2.46, 6.56, 7.41], [5.71, 10.16, 10.54], [6.25, 2.62, 8.0], [2.03, 4.33, 5.38]]}}, "density": {"method": "The volume that VASP's r²SCAN+rVV10 gave after the learned potential's quench.", "known_error": "It was 4% from the measured density (root mean square) in 45 oxide glasses and dense films.", "g_per_cm3": 2.66}, "thermal_conductivity": {"method": "Calculated by the harmonic theory of Allen and Feldman, in r²SCAN+rVV10 without spin, by our plane-wave PAW DFT code. That relaxed the cell's atoms again at its volume, to 0.003 eV/Å, and found its force constants by perturbation theory, at 500 eV and Γ. They were interpolated to 4×4×4 wavevectors, with the long-ranged forces of the Born charges. A mode's diffusivity sums its couplings to the others by the heat flux, and we gave that sum's delta function a Gaussian's standard deviation of 1.6 meV, which is four spacings of the lower half of the modes. The modes have Bose–Einstein statistics, and the structure is frozen at every temperature. Anharmonicity, the long free paths of sound waves, any electrons' heat and a film's interfaces are left out.", "known_error": "It usually reads low, and it failed its check on films. For about 55 bulk oxide glasses at room temperature, it gave a median 0.8 of the measured value, and 0.65 to 1.1 for eight in ten. About a quarter of those were measured as diffusivities, which we multiplied by our own heat capacities. For 19 oxide and nitride films the median was 0.8 too, but that range was 0.5 to 1.6, and it predicted the changes between one laboratory's films no better than assuming none. In–Zn and In–Ga–Zn oxides read 0.45 to 0.75, and no oxide of Hf or Zr could be checked. Other temperatures are nearly unchecked, and the cold values can be much lower still, as Si₃N₄'s was at 100 K.", "at_300_k_w_per_m_k": 1.06, "along_x_y_and_z_at_300_k_w_per_m_k": [1.11, 1.03, 1.03], "by_temperature_w_per_m_k": {"100 K": 0.428, "150 K": 0.657, "200 K": 0.829, "250 K": 0.959, "300 K": 1.06, "400 K": 1.19, "500 K": 1.28, "600 K": 1.34}}, "dielectric_response": {"method": "Perturbation theory in r²SCAN+rVV10 by our DFT code, on a shifted 2×2×2 mesh, with the ions' part from the harmonic modes at Γ. One soft mode can dominate that part in a cell.", "known_error": "These weren't themselves checked against measurements. In 356 oxide cells both constants were a median 2% above those of a method in VASP, whose static constant erred by about 25% against measured oxides. That one was 1.6 to 1.8 times too high for five of nine films with much La or Zr, and only 0.4 to 0.6 of the four highest measured constants, those of Nb₂O₅, SrTa₂O₆, LaLuO₃ and a bismuth borate.", "electronic_dielectric_constant": 2.82, "static_dielectric_constant": 5.66, "mean_born_charges_e": {"Al": 2.83, "N": -2.11, "O": -1.77, "Si": 3.18}}, "run_times": ["r²SCAN+rVV10 relaxation, perturbation theory with a field and Allen–Feldman sums in our DFT code (104 atoms): 359 s on 16 vCPUs (AMD EPYC)."]}